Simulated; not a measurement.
{"formula": "LaMn2C2", "space_group": "I4/mmm", "property": "optical response and colour of a metal", "method": {"name": "r²SCAN", "program": "dft", "known_error": "In our tests on 21 metals, its reflectance near 633 nm missed the measured one by 4 percentage points in the median, but by 19 to 28 in copper, TiN and AuAl₂, and in an earlier test by 38 in VN."}, "notes": ["The spectrum is that of independent particles, without local fields or spin–orbit coupling. The free electrons' damping isn't calculated, but taken as 0.1 eV. The transitions between bands are smeared by 0.1 eV, and their lifetimes, which would smooth peaks and dips, are left out.", "A reflectance is a flat surface's at normal incidence, and the colour is that of its mirror reflection in daylight. They and ε are means over polarisations. The film is free-standing and has that mean ε, and the sunlight is AM1.5G. The sphere is far smaller than the wavelength, and a value for a range is a mean over photon energy.", "These are the figures of the magnetic order that is given, and can change much with that order. The plasma energy and colour can be far off if the moments are false. r²SCAN misplaces the f levels of La, so the transitions from or to them are unreliable.", "The lowest plasmon is taken as the first energy at which ε₁ rises through zero with an ε₂ under 2, or under 5 if that zero is sharp. The strongest peak of energy loss can lie far higher. Over 8 eV ε₁ often grazes zero, so the plasmon can be many eV wide, and another zero could have counted. Its energy hasn't been tested against measurement.", "The remaining notes are on the crystal's structure and ground state.", "r²SCAN can give a metal moments that are too large, or that the real one lacks, and can choose the wrong order."], "values": {"unscreened_plasma_energy_of_free_electrons_eV": 3.74, "least_unscreened_plasma_energy_over_polarisations_eV": 3.13, "polarisation_of_plasmon_and_onset": "across c", "lowest_plasmon_eV": 11.88, "interband_onset_eV": null, "reflectance_percent": {"450 nm": 36, "550 nm": 46, "633 nm": 54, "650 nm": 54}, "permittivity_at_633_nm": {"ε1": -2.0, "ε2": 16}, "interband_ε2": {"0.5 eV": 32, "0.75 eV": 29, "1 eV": 27, "1.25 eV": 22, "1.5 eV": 21, "2 eV": 15, "3 eV": 9.9, "5 eV": 11}, "plasmonic_quality_−ε1/ε2_at_633_nm": 0.12, "colour_CIELAB": {"L*": 74, "a*": 3, "b*": 11, "C*": 11}, "sunlight_absorbed_by_an_opaque_piece_percent": 48, "daylight_through_a_10_nm_film_percent": 34, "width_of_hyperbolic_range_eV": 0.0, "absorption_of_a_small_sphere_in_water_um2_per_um3": {"400 to 700 nm": 19, "700 to 1350 nm": 6.2}, "mean_interband_ε2_from_800_to_2500_nm": 26}, "structure": {"cell": {"a": 3.431, "c": 11.019}, "sites": [["La", "2a", 0, 0, 0], ["Mn", "4d", 0, 0.5, 0.25], ["C", "4e", 0, 0, 0.3422]], "relaxed_in": "r²SCAN", "starting_structure": "a calculated one, made by putting other elements into a structure from the Materials Project or the Crystallography Open Database and relaxing it with the learned potential PET-OMat"}, "ground_state": {"method": "r²SCAN", "program": "dft", "energy_above_hull_meV_per_atom": 62, "magnetic_order": "ferromagnetic"}, "notes_on_the_results": {"notes": ["The free electrons' plasma energy is 3.74 eV (4.0 across c and 3.1 along c). The plasmon is given for light polarised across c, where the crystal conducts best. That polarisation's ε₁ first rises through zero at 0.95 eV, but with an ε₂ of 28 that is too damped to count as a plasmon. The lowest zero that is sharp, or has little loss, is the plasmon at 11.88 eV.", "Up to 8 eV, the mean ε₂ of the transitions between bands has a local peak of 11 at 5.0 eV. For light polarised across c, the ε₂ of the transitions between bands is already over 1 at 0.3 eV, the lowest energy that is looked at, so no onset is given. A clear window, in which it stays under 1 just above the plasmon, is looked for only where the plasmon lies under 5 eV.", "At 633 nm, by axis, ε is 0.11 + 17i across c and −6.2 + 14i along c. Depending on the polarisation, it reflects 51% across c and 58% along c, a contrast of 7 points.", "The absorption of a small sphere of it in water has no strong, clear peak between 0.5 and 5 eV. The sphere's plasmon needs ε₁ near −3.5 and a small ε₂.", "From 4.96 eV to 6.51 eV, ε₁ is negative for one polarisation and positive for another, and that is the widest of several such stretches. But to count as hyperbolic it has to be larger in size than ε₂ in both, and no such range is 0.05 eV wide. Within that stretch it comes nearest at 5.24 eV, where ε is −2.0 + 8.9i across c and 4.8 + 9.4i along c."]}, "run_times": {"this_property": ["r²SCAN single point with independent-particle optics (5 atoms, 1,568 k-points, 784-point k-mesh for the optics, 72 bands, k·p interpolation between the k-points, spin-polarised): 61 s on 4 vCPUs (AMD EPYC)."]}}